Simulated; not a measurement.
{"formula": "Na2NiH5", "space_group": "P4/mmm", "property": "optical response and colour of a metal", "method": {"name": "r²SCAN", "program": "dft", "known_error": "In our tests on 21 metals, its reflectance near 633 nm missed the measured one by 4 percentage points in the median, but by 19 to 28 in copper, TiN and AuAl₂, and in an earlier test by 38 in VN."}, "notes": ["The spectrum is that of independent particles, without local fields or spin–orbit coupling. The free electrons' damping isn't calculated, but taken as 0.1 eV. The transitions between bands are smeared by 0.1 eV, and their lifetimes, which would smooth peaks and dips, are left out.", "The lowest plasmon is taken as the first energy at which ε₁ rises through zero with an ε₂ under 2, or under 5 if that zero is sharp. The strongest peak of energy loss can lie far higher."], "structure": {"cell": {"a": 4.977, "c": 3.332}, "sites": [["Na", "2e", 0, 0.5, 0.5], ["Ni", "1a", 0, 0, 0], ["H", "1b", 0, 0, 0.5], ["H", "4j", 0.2159, 0.2159, 0]], "relaxed_in": "r²SCAN", "starting_structure": "a calculated one, made by putting other elements into a structure from the Materials Project or the Crystallography Open Database and relaxing it with the learned potential PET-OMat"}, "values": {"unscreened_plasma_energy_of_free_electrons_eV": 3.84, "least_unscreened_plasma_energy_over_polarisations_eV": 1.97, "polarisation_of_plasmon_and_onset": "along c", "lowest_plasmon_eV": 3.9, "interband_onset_eV": 6.55, "width_of_clear_window_above_plasmon_eV": 2.65, "reflectance_percent": {"450 nm": 33, "550 nm": 34, "633 nm": 36, "650 nm": 36}, "permittivity_at_633_nm": {"ε1": -0.39, "ε2": 0.21}, "interband_ε2": {"0.5 eV": 0.0, "0.75 eV": 0.0, "1 eV": 0.0, "1.25 eV": 0.0, "1.5 eV": 0.0, "2 eV": 0.02, "3 eV": 0.25, "5 eV": 5.2}, "plasmonic_quality_−ε1/ε2_at_633_nm": 1.9, "colour_CIELAB": {"L*": 65, "a*": 1, "b*": 2, "C*": 2}, "sunlight_absorbed_by_an_opaque_piece_percent": 59, "daylight_through_a_10_nm_film_percent": 83, "width_of_hyperbolic_range_eV": 2.67, "absorption_of_a_small_sphere_in_water_um2_per_um3": {"400 to 700 nm": 39, "700 to 1350 nm": 1.5}, "mean_interband_ε2_from_800_to_2500_nm": 0.0}, "ground_state": {"method": "r²SCAN", "program": "dft", "energy_above_hull_meV_per_atom": 0, "magnetic_order": "none"}, "notes_on_the_results": {"notes": ["A reflectance is a flat surface's at normal incidence, and the colour is that of its mirror reflection in daylight. They and ε are means over polarisations. The film is free-standing, and the sunlight is AM1.5G. The sphere is far smaller than the wavelength, and a value for a range is a mean over photon energy.", "The crystal is so anisotropic that the film is calculated from the whole tensor of ε, and not from its mean. The film's value is the daylight that passes through flat grains which are much wider than the wavelength, averaged over all their orientations, for unpolarised light that falls face on. A single crystal 10 nm thick would pass 59 to 98%, depending on its orientation. A film whose grains are far smaller than its thickness would pass 76%, by Bruggeman's effective medium. We haven't tested either model of the grains against a measured film, and grains of a size between them can give a value outside both.", "The free electrons' plasma energy is 3.84 eV (2.0 across c and 6.0 along c). The plasmon is given for light polarised along c, where the crystal conducts best. With the transitions between bands, the lowest plasmon lies at 3.90 eV, where that polarisation's ε₁ rises through zero and ε₂, with the free electrons' part, is 0.17. By axis, the lowest plasmons are: 1.04 eV across c and 3.90 eV along c.", "Up to 8 eV, the mean ε₂ of the transitions between bands has a local peak of 5.4 at 5.1 eV. For light polarised along c, the ε₂ of the transitions between bands first reaches 1 at 6.55 eV. It stays under 1 from the plasmon up to 6.55 eV, which is a clear window of 2.65 eV.", "At 633 nm, by axis, ε is 2.8 + 0.05i across c and −6.7 + 0.51i along c. Depending on the polarisation, it reflects 6% across c and 95% along c, a contrast of 89 points.", "Between 0.5 and 5 eV, a small sphere of it in water absorbs with its most prominent peak at 2.48 eV, where its cross-section for each volume is 114 μm² per μm³ and ε is −3.4 + 0.76i for the polarisation that absorbs most. The sphere's plasmon needs ε₁ near −3.5 and a small ε₂.", "From 1.09 eV to 3.76 eV the crystal is hyperbolic: ε₁ is negative for one polarisation and positive for another, and in both larger in size than ε₂. The loss matters least at 1.84 eV, where ε is 2.6 + 0.06i across c and −8.1 + 0.60i along c. Its lower end is set by the positive ε₁, and just beyond it ε is 0.29 + 0.31i across c. Its upper end is set by the negative ε₁, and just beyond it ε is −0.21 + 0.22i along c."]}, "run_times": {"this_property": ["r²SCAN single point with independent-particle optics (8 atoms, 648 k-points, 324-point k-mesh for the optics, 55 bands, k·p interpolation between the k-points): 48 s on 4 vCPUs (Intel Xeon)."]}}